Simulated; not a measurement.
{"formula": "C10H22MgN4O16P4", "space_group": "P-1", "property": "spin–orbit splittings at the band edges", "method": {"name": "r²SCAN with spin–orbit coupling", "program": "dft", "known_error": "In our tests on 11 semiconductors with no atom heavier than tellurium, r²SCAN's split-off energies were typically 5% under the measured ones (in Carrier and Wei, arXiv:cond-mat/0403409), while its gaps are usually too narrow, and its spin splittings have had only one test against measurement (Sakano et al., arXiv:1205.3005)."}, "notes": ["The bands, and so the gap, were made self-consistent with spin–orbit coupling, with no atom moved.", "The crystal has an inversion, which with time reversal keeps every level twofold, so no band's spins are split.", "Coordinates of k are in the reciprocal axes of the conventional cell.", "The remaining notes are on the crystal's structure and ground state.", "In a crystal of molecules, the gap in r²SCAN+rVV10 was typically 35 to 45% narrower than by G₀W₀ in our tests."], "values": {"r²SCAN_gap_without_the_coupling_eV": 4.69, "r²SCAN_gap_with_the_coupling_eV": 4.69, "valence_top_at": "near k = (−0.17, 0.12, 0.17)", "conduction_bottom_at": "zone-boundary point k = (0, 0.5, 0)", "valence_spin_splitting_meV": 0, "valence_spin_splitting_coefficient_α_eV_Å": 0, "conduction_spin_splitting_meV": 0, "conduction_spin_splitting_coefficient_α_eV_Å": 0}, "structure": {"cell": {"a": 7.219, "b": 8.465, "c": 9.522, "alpha": 105.22, "beta": 109.98, "gamma": 97.5}, "sites": [["N", "2i", 0.1514, 0.9174, 0.4109], ["N", "2i", 0.2481, 0.846, 0.6209], ["H", "2i", 0.0078, 0.6259, 0.5426], ["H", "2i", 0.0197, 0.6834, 0.9872], ["H", "2i", 0.1117, 0.2889, 0.7318], ["H", "2i", 0.149, 0.9871, 0.3352], ["H", "2i", 0.2499, 0.7643, 0.0329], ["H", "2i", 0.2666, 0.8187, 0.8326], ["H", "2i", 0.3254, 0.5433, 0.3882], ["H", "2i", 0.3509, 0.5346, 0.0329], ["H", "2i", 0.3908, 0.453, 0.6429], ["H", "2i", 0.4163, 0.072, 0.6144], ["H", "2i", 0.4759, 0.9622, 0.8432], ["Mg", "1a", 0, 0, 0], ["C", "2i", 0.014, 0.7718, 0.3802], ["C", "2i", 0.0738, 0.7273, 0.5131], ["C", "2i", 0.2918, 0.961, 0.557], ["C", "2i", 0.3704, 0.8393, 0.7752], ["C", "2i", 0.4852, 0.6987, 0.7705], ["P", "2i", 0.3403, 0.2833, 0.332], ["P", "2i", 0.3738, 0.2734, 0.0174], ["O", "2i", 0.1173, 0.7894, 0.0202], ["O", "2i", 0.181, 0.1196, 0.2378], ["O", "2i", 0.217, 0.1088, 0.9422], ["O", "2i", 0.23, 0.4314, 0.3197], ["O", "2i", 0.2623, 0.4214, 0.0149], ["O", "2i", 0.3389, 0.5404, 0.6975], ["O", "2i", 0.463, 0.3045, 0.5029], ["O", "2i", 0.4719, 0.7091, 0.0562]], "relaxed_in": "r²SCAN+rVV10", "starting_structure": "a measured one from the Crystallography Open Database"}, "ground_state": {"method": "r²SCAN+rVV10", "program": "dft", "energy_above_hull_meV_per_atom": 192, "magnetic_order": "none"}, "notes_on_the_results": {"notes": ["Without the coupling, neither edge is a threefold level that lies clear of the other bands, so no split-off energy is given."]}, "run_times": {"this_property": ["r²SCAN single point, 2 runs (57 atoms): 13 s (36 k-points) and 59 s (80 k-points) on 16 vCPUs (Intel Xeon).", "r²SCAN single point with band energies, 2 runs (57 atoms, 36 k-points): 20 s (bands at 29 k-points) and 42 s (bands at 85 k-points) on 16 vCPUs (Intel Xeon).", "r²SCAN+SOC single point with band energies (57 atoms, 36 k-points, with a search for the band edges over many further k-points): 50 s on 16 vCPUs (Intel Xeon).", "Together these used 49 vCPU-minutes."]}}